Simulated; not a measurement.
{"material": "amorphous Si₀.₇Sr₀.₃O₁.₇ on GaN", "family": "amorphous insulators on GaN and silicon carbide", "design": {"channel": "GaN", "host": "Si", "guest": "Sr", "share": 0.3, "nitrogen": 0}, "what": "one periodic stack of amorphous Si₀.₇Sr₀.₃O₁.₇ and GaN(0001), with two interfaces", "formula": "Ga120Sr13H18N120O82Si30", "method": "Quenched from the melt with the learned potential PET-MAD, and partly relaxed in r²SCAN with the channel's inner planes held. The barriers use this stack's line-up, HSE06 edges for the channel, and dielectric-dependent PBE0 edges for the vibrating glass. The channel is two mirrored halves, whose backs are capped with hydrogen and face each other across a gap.", "check_against_measurements": {"summary": "Barriers for holes were compared with 18 photoemission values from three groups, mostly of simple oxides on GaN. A change of insulator within one group's values was 0.63 eV off, against 1.03 eV for predicting no change, but among the metal oxides alone it was hardly better than predicting no change. Barriers for electrons failed the same check (1.6 eV off, no better than no change), and oxynitrides, the interface's own dipole and the other properties are unchecked.", "properties": {"barrier for holes": {"bar": "missed, with an error in a change of 0.63 eV, where 0.5 was allowed and predicting no change gives 1.03", "least_change_taken_as_resolved": "0.65 eV"}}, "failed": {"barrier for electrons": "an error in a change of 1.63 eV, against a bar of 0.50 and 1.60 for predicting no change"}}, "known_limit": "Against 12 measured cases on GaN and SiC, ten of this method's conduction edges were within about 0.8 eV, as often high as low. MgO's was about 3 eV too low, and that of an oxide of Al and Ti 1.5 eV too high. So a change in the barrier for electrons between insulators was no better than predicting none.", "caveats": ["By our own rule, a cell is partly crystallised if its cations' strongest Bragg peak is over half a perfect crystal's. Glassy ones have 0.15 to 0.4 of it, and some lie between.", "The hybrid's gaps of these glasses can miss those of real films by about 2 eV either way. Silica's is 9.9 eV against a measured 8.9 (Afanas'ev and Stesmans, 2000), and MgO's barriers on GaN are 2.3 eV for holes and 0.1 for electrons, against a measured 1.2 and 2.8 (Supardan and colleagues, 2019)."], "against_photoemission": "This very pair wasn't compared. In the check's SiO₂ on GaN, the barrier for holes is within 0.1 eV of the median of 2 series of measurements (whose values span 1.2 eV). This design may miss by another amount.", "quench_ps": 13.8, "partly_crystallised": false, "strongest_bragg_peak_of_the_cations": 0.2, "barriers_ev": {"electrons": 2.391, "holes": 2.378}, "r2scan_gap_at_one_k_point_ev": 1.607, "largest_force_left_ev_angstrom": 0.027, "structure_from_learned_potential": {"lattice_angstrom": [[9.567, 5.524, 0.0], [-9.567, 5.524, 0.0], [0.0, 0.0, 49.295]], "sites_fractional": [["Ga", 0.0055, 0.5055, 0.5702], ["Ga", 0.1682, 0.8381, 0.5689], ["Ga", 0.0009, 0.0035, 0.5687], ["Ga", 0.178, 0.3577, 0.5679], ["Ga", 0.3193, 0.647, 0.5687], ["Ga", 0.3355, 0.1712, 0.5693], ["Ga", 0.4985, 0.4932, 0.5696], ["Ga", 0.6658, 0.8319, 0.5692], ["Ga", 0.5019, 0.0003, 0.5695], ["Ga", 0.6742, 0.3372, 0.5702], ["Ga", 0.835, 0.6678, 0.567], ["Ga", 0.8364, 0.1687, 0.5665], ["N", 0.1672, 0.673, 0.5561], ["N", 0.3376, 0.0057, 0.5568], ["N", 0.17, 0.1776, 0.5578], ["N", 0.3474, 0.5036, 0.5526], ["N", 0.4925, 0.8259, 0.5579], ["N", 0.5044, 0.3308, 0.5567], ["N", 0.6637, 0.6648, 0.557], ["N", 0.8334, 0.9983, 0.5554], ["N", 0.6673, 0.1678, 0.5559], ["N", 0.8366, 0.5013, 0.555], ["N", 0.0018, 0.8374, 0.5555], ["N", 0.0004, 0.3364, 0.5556], ["Ga", 0.1662, 0.6672, 0.5166], ["Ga", 0.3343, 0.0009, 0.5168], ["Ga", 0.1674, 0.1687, 0.5171], ["Ga", 0.3353, 0.5006, 0.5148], ["Ga", 0.4985, 0.8317, 0.5174], ["Ga", 0.5011, 0.3333, 0.5169], ["Ga", 0.6653, 0.666, 0.5169], ["Ga", 0.8334, 0.9993, 0.5161], ["Ga", 0.6664, 0.1675, 0.5165], ["Ga", 0.8337, 0.4994, 0.5164], ["Ga", 0.0003, 0.8336, 0.5162], ["Ga", 0.0001, 0.3344, 0.5163], ["N", 0.0, 0.5, 0.5035], ["N", 0.1667, 0.8333, 0.5035], ["N", 0.0, 0.0, 0.5035], ["N", 0.1667, 0.3333, 0.5035], ["N", 0.3333, 0.6667, 0.5035], ["N", 0.3333, 0.1667, 0.5035], ["N", 0.5, 0.5, 0.5035], ["N", 0.6667, 0.8333, 0.5035], ["N", 0.5, 0.0, 0.5035], ["N", 0.6667, 0.3333, 0.5035], ["N", 0.8333, 0.6667, 0.5035], ["N", 0.8333, 0.1667, 0.5035], ["Ga", 0.0, 0.5, 0.4638], ["Ga", 0.1667, 0.8333, 0.4638], ["Ga", 0.0, 0.0, 0.4638], ["Ga", 0.1667, 0.3333, 0.4638], ["Ga", 0.3333, 0.6667, 0.4638], ["Ga", 0.3333, 0.1667, 0.4638], ["Ga", 0.5, 0.5, 0.4638], ["Ga", 0.6667, 0.8333, 0.4638], ["Ga", 0.5, 0.0, 0.4638], ["Ga", 0.6667, 0.3333, 0.4638], ["Ga", 0.8333, 0.6667, 0.4638], ["Ga", 0.8333, 0.1667, 0.4638], ["N", 0.1667, 0.6667, 0.4508], ["N", 0.3333, 1.0, 0.4508], ["N", 0.1667, 0.1667, 0.4508], ["N", 0.3333, 0.5, 0.4508], ["N", 0.5, 0.8333, 0.4508], ["N", 0.5, 0.3333, 0.4508], ["N", 0.6667, 0.6667, 0.4508], ["N", 0.8333, 1.0, 0.4508], ["N", 0.6667, 0.1667, 0.4508], ["N", 0.8333, 0.5, 0.4508], ["N", 0.0, 0.8333, 0.4508], ["N", 1.0, 0.3333, 0.4508], ["Ga", 0.1667, 0.6667, 0.4111], ["Ga", 0.3333, 1.0, 0.4111], ["Ga", 0.1667, 0.1667, 0.4111], ["Ga", 0.3333, 0.5, 0.4111], ["Ga", 0.5, 0.8333, 0.4111], ["Ga", 0.5, 0.3333, 0.4111], ["Ga", 0.6667, 0.6667, 0.4111], ["Ga", 0.8333, 1.0, 0.4111], ["Ga", 0.6667, 0.1667, 0.4111], ["Ga", 0.8333, 0.5, 0.4111], ["Ga", 0.0, 0.8333, 0.4111], ["Ga", 1.0, 0.3333, 0.4111], ["N", 0.0, 0.5, 0.3981], ["N", 0.1667, 0.8333, 0.3981], ["N", 0.0, 0.0, 0.3981], ["N", 0.1667, 0.3333, 0.3981], ["N", 0.3333, 0.6667, 0.3981], ["N", 0.3333, 0.1667, 0.3981], ["N", 0.5, 0.5, 0.3981], ["N", 0.6667, 0.8333, 0.3981], ["N", 0.5, 0.0, 0.3981], ["N", 0.6667, 0.3333, 0.3981], ["N", 0.8333, 0.6667, 0.3981], ["N", 0.8333, 0.1667, 0.3981], ["Ga", 0.0, 0.5, 0.3584], ["Ga", 0.1667, 0.8333, 0.3584], ["Ga", 0.0, 0.0, 0.3584], ["Ga", 0.1667, 0.3333, 0.3584], ["Ga", 0.3333, 0.6667, 0.3584], ["Ga", 0.3333, 0.1667, 0.3584], ["Ga", 0.5, 0.5, 0.3584], ["Ga", 0.6667, 0.8333, 0.3584], ["Ga", 0.5, 0.0, 0.3584], ["Ga", 0.6667, 0.3333, 0.3584], ["Ga", 0.8333, 0.6667, 0.3584], ["Ga", 0.8333, 0.1667, 0.3584], ["N", 0.1667, 0.6667, 0.3454], ["N", 0.3333, 1.0, 0.3454], ["N", 0.1667, 0.1667, 0.3454], ["N", 0.3333, 0.5, 0.3454], ["N", 0.5, 0.8333, 0.3454], ["N", 0.5, 0.3333, 0.3454], ["N", 0.6667, 0.6667, 0.3454], ["N", 0.8333, 1.0, 0.3454], ["N", 0.6667, 0.1667, 0.3454], ["N", 0.8333, 0.5, 0.3454], ["N", 0.0, 0.8333, 0.3454], ["N", 1.0, 0.3333, 0.3454], ["H", 0.3333, 1.0, 0.3248], ["H", 0.1667, 0.1667, 0.3248], ["H", 0.3333, 0.5, 0.3248], ["H", 0.5, 0.8333, 0.3248], ["H", 0.6667, 0.6667, 0.3248], ["H", 0.6667, 0.1667, 0.3248], ["H", 0.8333, 0.5, 0.3248], ["H", 0.0, 0.8333, 0.3248], ["H", 1.0, 0.3333, 0.3248], ["Ga", 0.0262, 0.499, 0.9953], ["Ga", 0.1672, 0.8321, 0.9985], ["Ga", 0.9976, 0.0042, 0.002], ["Ga", 0.1735, 0.352, 0.0023], ["Ga", 0.339, 0.6596, 0.9964], ["Ga", 0.3257, 0.1637, 0.9988], ["Ga", 0.5026, 0.4948, 0.9982], ["Ga", 0.6725, 0.8357, 0.0021], ["Ga", 0.5059, 0.996, 0.9996], ["Ga", 0.6717, 0.3359, 0.001], ["Ga", 0.8391, 0.6646, 0.0065], ["Ga", 0.8361, 0.1763, 0.9979], ["N", 0.1757, 0.6714, 0.0109], ["N", 0.3361, 0.0001, 0.0111], ["N", 0.1679, 0.175, 0.0127], ["N", 0.3491, 0.5067, 0.0143], ["N", 0.5014, 0.8306, 0.0136], ["N", 0.4986, 0.3264, 0.0122], ["N", 0.67, 0.664, 0.0125], ["N", 0.835, 0.0088, 0.0133], ["N", 0.6673, 0.1659, 0.0126], ["N", 0.8406, 0.4996, 0.0133], ["N", 0.0032, 0.8364, 0.0138], ["N", 0.9971, 0.3318, 0.0146], ["Ga", 0.1677, 0.6662, 0.0511], ["Ga", 0.3343, 0.0001, 0.0517], ["Ga", 0.1678, 0.169, 0.0526], ["Ga", 0.3361, 0.5023, 0.0529], ["Ga", 0.4986, 0.8323, 0.0524], ["Ga", 0.4996, 0.3323, 0.052], ["Ga", 0.6651, 0.6655, 0.053], ["Ga", 0.8336, 0.0026, 0.0527], ["Ga", 0.6672, 0.166, 0.0522], ["Ga", 0.8351, 0.4981, 0.0528], ["Ga", 0.002, 0.8346, 0.0535], ["Ga", 0.9985, 0.3332, 0.053], ["N", 0.0, 0.5, 0.0657], ["N", 0.1667, 0.8333, 0.0657], ["N", 0.0, 0.0, 0.0657], ["N", 0.1667, 0.3333, 0.0657], ["N", 0.3333, 0.6667, 0.0657], ["N", 0.3333, 0.1667, 0.0657], ["N", 0.5, 0.5, 0.0657], ["N", 0.6667, 0.8333, 0.0657], ["N", 0.5, 0.0, 0.0657], ["N", 0.6667, 0.3333, 0.0657], ["N", 0.8333, 0.6667, 0.0657], ["N", 0.8333, 0.1667, 0.0657], ["Ga", 0.0, 0.5, 0.1054], ["Ga", 0.1667, 0.8333, 0.1054], ["Ga", 0.0, 0.0, 0.1054], ["Ga", 0.1667, 0.3333, 0.1054], ["Ga", 0.3333, 0.6667, 0.1054], ["Ga", 0.3333, 0.1667, 0.1054], ["Ga", 0.5, 0.5, 0.1054], ["Ga", 0.6667, 0.8333, 0.1054], ["Ga", 0.5, 0.0, 0.1054], ["Ga", 0.6667, 0.3333, 0.1054], ["Ga", 0.8333, 0.6667, 0.1054], ["Ga", 0.8333, 0.1667, 0.1054], ["N", 0.1667, 0.6667, 0.1184], ["N", 0.3333, 1.0, 0.1184], ["N", 0.1667, 0.1667, 0.1184], ["N", 0.3333, 0.5, 0.1184], ["N", 0.5, 0.8333, 0.1184], ["N", 0.5, 0.3333, 0.1184], ["N", 0.6667, 0.6667, 0.1184], ["N", 0.8333, 1.0, 0.1184], ["N", 0.6667, 0.1667, 0.1184], ["N", 0.8333, 0.5, 0.1184], ["N", 0.0, 0.8333, 0.1184], ["N", 1.0, 0.3333, 0.1184], ["Ga", 0.1667, 0.6667, 0.1581], ["Ga", 0.3333, 1.0, 0.1581], ["Ga", 0.1667, 0.1667, 0.1581], ["Ga", 0.3333, 0.5, 0.1581], ["Ga", 0.5, 0.8333, 0.1581], ["Ga", 0.5, 0.3333, 0.1581], ["Ga", 0.6667, 0.6667, 0.1581], ["Ga", 0.8333, 1.0, 0.1581], ["Ga", 0.6667, 0.1667, 0.1581], ["Ga", 0.8333, 0.5, 0.1581], ["Ga", 0.0, 0.8333, 0.1581], ["Ga", 1.0, 0.3333, 0.1581], ["N", 0.0, 0.5, 0.171], ["N", 0.1667, 0.8333, 0.171], ["N", 0.0, 0.0, 0.171], ["N", 0.1667, 0.3333, 0.171], ["N", 0.3333, 0.6667, 0.171], ["N", 0.3333, 0.1667, 0.171], ["N", 0.5, 0.5, 0.171], ["N", 0.6667, 0.8333, 0.171], ["N", 0.5, 0.0, 0.171], ["N", 0.6667, 0.3333, 0.171], ["N", 0.8333, 0.6667, 0.171], ["N", 0.8333, 0.1667, 0.171], ["Ga", 0.0, 0.5, 0.2107], ["Ga", 0.1667, 0.8333, 0.2107], ["Ga", 0.0, 0.0, 0.2107], ["Ga", 0.1667, 0.3333, 0.2107], ["Ga", 0.3333, 0.6667, 0.2107], ["Ga", 0.3333, 0.1667, 0.2107], ["Ga", 0.5, 0.5, 0.2107], ["Ga", 0.6667, 0.8333, 0.2107], ["Ga", 0.5, 0.0, 0.2107], ["Ga", 0.6667, 0.3333, 0.2107], ["Ga", 0.8333, 0.6667, 0.2107], ["Ga", 0.8333, 0.1667, 0.2107], ["N", 0.1667, 0.6667, 0.2237], ["N", 0.3333, 1.0, 0.2237], ["N", 0.1667, 0.1667, 0.2237], ["N", 0.3333, 0.5, 0.2237], ["N", 0.5, 0.8333, 0.2237], ["N", 0.5, 0.3333, 0.2237], ["N", 0.6667, 0.6667, 0.2237], ["N", 0.8333, 1.0, 0.2237], ["N", 0.6667, 0.1667, 0.2237], ["N", 0.8333, 0.5, 0.2237], ["N", 0.0, 0.8333, 0.2237], ["N", 1.0, 0.3333, 0.2237], ["H", 0.3333, 1.0, 0.2444], ["H", 0.1667, 0.1667, 0.2444], ["H", 0.3333, 0.5, 0.2444], ["H", 0.5, 0.8333, 0.2444], ["H", 0.6667, 0.6667, 0.2444], ["H", 0.6667, 0.1667, 0.2444], ["H", 0.8333, 0.5, 0.2444], ["H", 0.0, 0.8333, 0.2444], ["H", 1.0, 0.3333, 0.2444], ["O", 0.5468, 0.0143, 0.6063], ["O", 0.9173, 0.2224, 0.6736], ["O", 0.4992, 0.975, 0.8521], ["O", 0.504, 0.2927, 0.8332], ["O", 0.0567, 0.3459, 0.7635], ["Sr", 0.6227, 0.3518, 0.8772], ["O", 0.1679, 0.7201, 0.8376], ["Si", 0.0224, 0.8855, 0.7998], ["O", 0.2107, 0.285, 0.6407], ["O", 0.6548, 0.0705, 0.6954], ["O", 0.0384, 0.9866, 0.8688], ["O", 0.5926, 0.8565, 0.9189], ["Si", 0.5328, 0.169, 0.7548], ["Si", 0.8414, 0.373, 0.9504], ["O", 0.3584, 0.1825, 0.6908], ["O", 0.1403, 0.846, 0.9615], ["O", 0.9012, 0.8254, 0.7395], ["Si", 0.3077, 0.0356, 0.7077], ["O", 0.8231, 0.3941, 0.9176], ["O", 0.9658, 0.515, 0.6065], ["O", 0.8248, 0.5622, 0.7253], ["O", 0.1446, 0.9742, 0.8223], ["Sr", 0.0882, 0.7147, 0.6679], ["O", 0.17, 0.4621, 0.9739], ["O", 0.3078, 0.9193, 0.689], ["O", 0.2875, 0.8188, 0.7893], ["O", 0.5081, 0.0843, 0.8979], ["O", 0.8639, 0.2421, 0.9609], ["O", 0.5324, 0.487, 0.7537], ["O", 0.0514, 0.5774, 0.8825], ["Si", 0.8365, 0.709, 0.715], ["Si", 0.1991, 0.6769, 0.8668], ["Si", 0.1496, 0.7139, 0.805], ["O", 0.4633, 0.6648, 0.7373], ["Si", 0.4047, 0.3523, 0.7696], ["O", 0.8474, 0.5614, 0.6489], ["O", 0.1283, 0.9635, 0.6504], ["Si", 0.103, 0.5082, 0.7651], ["Sr", 0.0931, 0.2471, 0.9375], ["O", 0.6912, 0.0325, 0.6472], ["Sr", 0.4861, 0.17, 0.9399], ["O", 0.8724, 0.8665, 0.8019], ["Si", 0.7689, 0.0626, 0.6775], ["O", 0.2686, 0.1203, 0.961], ["Si", 0.1786, 0.0579, 0.8511], ["O", 0.6746, 0.6695, 0.7121], ["Si", 0.157, 0.9936, 0.619], ["O", 0.2999, 0.6102, 0.8634], ["O", 0.9331, 0.0906, 0.9035], ["Sr", 0.5098, 0.0864, 0.6587], ["Si", 0.354, 0.3143, 0.6275], ["O", 0.0995, 0.3273, 0.7119], ["Si", 0.7506, 0.3998, 0.7168], ["O", 0.0434, 0.3793, 0.9092], ["Si", 0.1112, 0.2717, 0.7419], ["Sr", 0.819, 0.7828, 0.6455], ["O", 0.6316, 0.3601, 0.6926], ["Si", 0.9405, 0.4114, 0.893], ["O", 0.2396, 0.2211, 0.8427], ["O", 0.9699, 0.5204, 0.9609], ["O", 0.8326, 0.318, 0.8699], ["O", 0.6913, 0.3692, 0.6073], ["Si", 0.4809, 0.3459, 0.685], ["O", 0.3048, 0.0418, 0.8639], ["O", 0.877, 0.3723, 0.7096], ["O", 0.6865, 0.8703, 0.6066], ["Sr", 0.212, 0.5963, 0.9305], ["Si", 0.6912, 0.0157, 0.6148], ["O", 0.6849, 0.8534, 0.9657], ["Si", 0.4623, 0.4613, 0.9303], ["O", 0.8179, 0.6502, 0.6037], ["O", 0.9996, 0.9962, 0.9652], ["O", 0.3096, 0.1543, 0.6111], ["O", 0.4203, 0.0711, 0.7314], ["O", 0.1096, 0.9772, 0.7725], ["Si", 0.1222, 0.9759, 0.9518], ["O", 0.0177, 0.7352, 0.7978], ["O", 0.2852, 0.8165, 0.8861], ["Sr", 0.4263, 0.0461, 0.8132], ["O", 0.0136, 0.1034, 0.7398], ["Si", 0.9985, 0.3657, 0.6927], ["O", 0.8325, 0.1537, 0.604], ["O", 0.5962, 0.6142, 0.9208], ["O", 0.4835, 0.4468, 0.9629], ["O", 0.0242, 0.9973, 0.6056], ["Sr", 0.0438, 0.3657, 0.6297], ["Si", 0.0428, 0.9726, 0.7438], ["Sr", 0.3913, 0.8311, 0.7453], ["O", 0.5573, 0.0649, 0.7723], ["O", 0.4947, 0.7049, 0.8225], ["O", 0.0875, 0.973, 0.9193], ["O", 0.0859, 0.4921, 0.6729], ["Si", 0.4522, 0.6373, 0.8516], ["O", 0.5393, 0.9916, 0.9615], ["Si", 0.4014, 0.9775, 0.8758], ["O", 0.1555, 0.608, 0.7408], ["Sr", 0.6426, 0.7182, 0.7894], ["O", 0.4456, 0.4493, 0.702], ["O", 0.4437, 0.2293, 0.7714], ["Sr", 0.7212, 0.0676, 0.8809], ["Si", 0.3938, 0.3451, 0.8321], ["O", 0.8326, 0.9615, 0.6786], ["O", 0.4275, 0.429, 0.6042], ["O", 0.4071, 0.7214, 0.9607], ["Si", 0.8254, 0.5175, 0.6178], ["O", 0.6927, 0.3411, 0.9637], ["O", 0.2013, 0.5004, 0.5936], ["Si", 0.6448, 0.7529, 0.9041], ["O", 0.0933, 0.5485, 0.7954], ["O", 0.1861, 0.8763, 0.6056], ["Si", 0.9654, 0.9686, 0.8987], ["O", 0.1552, 0.9997, 0.7194], ["Sr", 0.085, 0.114, 0.679], ["Si", 0.5228, 0.5718, 0.726], ["O", 0.3167, 0.4516, 0.9241], ["O", 0.9264, 0.7679, 0.6885], ["O", 0.4423, 0.4823, 0.851], ["O", 0.6677, 0.3028, 0.7422], ["O", 0.2665, 0.3076, 0.7506], ["O", 0.8131, 0.8236, 0.899], ["O", 0.4716, 0.3467, 0.652], ["Si", 0.5562, 0.8574, 0.9519], ["O", 0.5747, 0.7306, 0.8741], ["O", 0.3827, 0.3916, 0.8], ["O", 0.4857, 0.3477, 0.9139]]}, "structure_after_r2scan": {"lattice_angstrom": [[9.567, 5.524, 0.0], [-9.567, 5.524, 0.0], [0.0, 0.0, 49.295]], "sites_fractional": [["Ga", 0.0019, 0.5036, 0.5702], ["Ga", 0.1659, 0.8358, 0.569], ["Ga", 0.9985, 0.0012, 0.5689], ["Ga", 0.1757, 0.3555, 0.5683], ["Ga", 0.3174, 0.6452, 0.5691], ["Ga", 0.3329, 0.1688, 0.5694], ["Ga", 0.4948, 0.4902, 0.5697], ["Ga", 0.6635, 0.8303, 0.5692], ["Ga", 0.4992, 0.9984, 0.5693], ["Ga", 0.6712, 0.3348, 0.5699], ["Ga", 0.8327, 0.666, 0.5673], ["Ga", 0.8339, 0.1666, 0.5669], ["N", 0.1652, 0.6706, 0.5563], ["N", 0.335, 0.0038, 0.5568], ["N", 0.1678, 0.1755, 0.5581], ["N", 0.3444, 0.5016, 0.5528], ["N", 0.4906, 0.8244, 0.5579], ["N", 0.5015, 0.3287, 0.5567], ["N", 0.6611, 0.6627, 0.5573], ["N", 0.8317, 0.997, 0.5556], ["N", 0.6654, 0.1658, 0.5559], ["N", 0.834, 0.5, 0.555], ["N", 0.9997, 0.8354, 0.5556], ["N", 0.9982, 0.3347, 0.556], ["Ga", 0.1661, 0.667, 0.5167], ["Ga", 0.334, 0.0008, 0.5168], ["Ga", 0.1671, 0.1685, 0.5172], ["Ga", 0.3352, 0.5006, 0.5149], ["Ga", 0.4981, 0.8314, 0.5174], ["Ga", 0.5006, 0.333, 0.5168], ["Ga", 0.665, 0.6657, 0.517], ["Ga", 0.8333, 0.9993, 0.5162], ["Ga", 0.6662, 0.1673, 0.5165], ["Ga", 0.8335, 0.4995, 0.5163], ["Ga", 1.0, 0.8333, 0.5163], ["Ga", 0.9998, 0.3341, 0.5164], ["N", 0.0, 0.5, 0.5035], ["N", 0.1667, 0.8333, 0.5035], ["N", 0.0, 0.0, 0.5035], ["N", 0.1667, 0.3333, 0.5035], ["N", 0.3333, 0.6667, 0.5035], ["N", 0.3333, 0.1667, 0.5035], ["N", 0.5, 0.5, 0.5035], ["N", 0.6667, 0.8333, 0.5035], ["N", 0.5, 0.0, 0.5035], ["N", 0.6667, 0.3333, 0.5035], ["N", 0.8333, 0.6667, 0.5035], ["N", 0.8333, 0.1667, 0.5035], ["Ga", 0.0, 0.5, 0.4638], ["Ga", 0.1667, 0.8333, 0.4638], ["Ga", 0.0, 0.0, 0.4638], ["Ga", 0.1667, 0.3333, 0.4638], ["Ga", 0.3333, 0.6667, 0.4638], ["Ga", 0.3333, 0.1667, 0.4638], ["Ga", 0.5, 0.5, 0.4638], ["Ga", 0.6667, 0.8333, 0.4638], ["Ga", 0.5, 0.0, 0.4638], ["Ga", 0.6667, 0.3333, 0.4638], ["Ga", 0.8333, 0.6667, 0.4638], ["Ga", 0.8333, 0.1667, 0.4638], ["N", 0.1667, 0.6667, 0.4508], ["N", 0.3333, 1.0, 0.4508], ["N", 0.1667, 0.1667, 0.4508], ["N", 0.3333, 0.5, 0.4508], ["N", 0.5, 0.8333, 0.4508], ["N", 0.5, 0.3333, 0.4508], ["N", 0.6667, 0.6667, 0.4508], ["N", 0.8333, 1.0, 0.4508], ["N", 0.6667, 0.1667, 0.4508], ["N", 0.8333, 0.5, 0.4508], ["N", 0.0, 0.8333, 0.4508], ["N", 1.0, 0.3333, 0.4508], ["Ga", 0.1667, 0.6667, 0.4111], ["Ga", 0.3333, 1.0, 0.4111], ["Ga", 0.1667, 0.1667, 0.4111], ["Ga", 0.3333, 0.5, 0.4111], ["Ga", 0.5, 0.8333, 0.4111], ["Ga", 0.5, 0.3333, 0.4111], ["Ga", 0.6667, 0.6667, 0.4111], ["Ga", 0.8333, 1.0, 0.4111], ["Ga", 0.6667, 0.1667, 0.4111], ["Ga", 0.8333, 0.5, 0.4111], ["Ga", 0.0, 0.8333, 0.4111], ["Ga", 1.0, 0.3333, 0.4111], ["N", 0.0, 0.5, 0.3981], ["N", 0.1667, 0.8333, 0.3981], ["N", 0.0, 0.0, 0.3981], ["N", 0.1667, 0.3333, 0.3981], ["N", 0.3333, 0.6667, 0.3981], ["N", 0.3333, 0.1667, 0.3981], ["N", 0.5, 0.5, 0.3981], ["N", 0.6667, 0.8333, 0.3981], ["N", 0.5, 0.0, 0.3981], ["N", 0.6667, 0.3333, 0.3981], ["N", 0.8333, 0.6667, 0.3981], ["N", 0.8333, 0.1667, 0.3981], ["Ga", 0.0, 0.5, 0.3584], ["Ga", 0.1667, 0.8333, 0.3584], ["Ga", 0.0, 0.0, 0.3584], ["Ga", 0.1667, 0.3333, 0.3584], ["Ga", 0.3333, 0.6667, 0.3584], ["Ga", 0.3333, 0.1667, 0.3584], ["Ga", 0.5, 0.5, 0.3584], ["Ga", 0.6667, 0.8333, 0.3584], ["Ga", 0.5, 0.0, 0.3584], ["Ga", 0.6667, 0.3333, 0.3584], ["Ga", 0.8333, 0.6667, 0.3584], ["Ga", 0.8333, 0.1667, 0.3584], ["N", 0.1667, 0.6667, 0.3454], ["N", 0.3333, 1.0, 0.3454], ["N", 0.1667, 0.1667, 0.3454], ["N", 0.3333, 0.5, 0.3454], ["N", 0.5, 0.8333, 0.3454], ["N", 0.5, 0.3333, 0.3454], ["N", 0.6667, 0.6667, 0.3454], ["N", 0.8333, 1.0, 0.3454], ["N", 0.6667, 0.1667, 0.3454], ["N", 0.8333, 0.5, 0.3454], ["N", 0.0, 0.8333, 0.3454], ["N", 1.0, 0.3333, 0.3454], ["H", 0.3333, 1.0, 0.3248], ["H", 0.1667, 0.1667, 0.3248], ["H", 0.3333, 0.5, 0.3248], ["H", 0.5, 0.8333, 0.3248], ["H", 0.6667, 0.6667, 0.3248], ["H", 0.6667, 0.1667, 0.3248], ["H", 0.8333, 0.5, 0.3248], ["H", 0.0, 0.8333, 0.3248], ["H", 1.0, 0.3333, 0.3248], ["Ga", 0.0237, 0.4969, 0.9953], ["Ga", 0.165, 0.8313, 0.9988], ["Ga", 0.9959, 0.0031, 0.0024], ["Ga", 0.1711, 0.3505, 0.0021], ["Ga", 0.3379, 0.6607, 0.997], ["Ga", 0.3236, 0.1634, 0.9988], ["Ga", 0.4989, 0.4919, 0.9984], ["Ga", 0.6705, 0.8352, 0.002], ["Ga", 0.5034, 0.9957, 0.9998], ["Ga", 0.6697, 0.3351, 0.0015], ["Ga", 0.8377, 0.6641, 0.0061], ["Ga", 0.8338, 0.175, 0.9985], ["N", 0.1735, 0.6699, 0.0109], ["N", 0.334, 0.9997, 0.0112], ["N", 0.1663, 0.1745, 0.0127], ["N", 0.3464, 0.5062, 0.0143], ["N", 0.5003, 0.8308, 0.0137], ["N", 0.4966, 0.3252, 0.0126], ["N", 0.6676, 0.6628, 0.0121], ["N", 0.8331, 0.0073, 0.0135], ["N", 0.6653, 0.1648, 0.0129], ["N", 0.8394, 0.4994, 0.0133], ["N", 0.0016, 0.8357, 0.014], ["N", 0.9951, 0.3307, 0.0149], ["Ga", 0.1673, 0.666, 0.0512], ["Ga", 0.3341, 0.0002, 0.0517], ["Ga", 0.1677, 0.1692, 0.0525], ["Ga", 0.3357, 0.5021, 0.0529], ["Ga", 0.4986, 0.8325, 0.0525], ["Ga", 0.4992, 0.332, 0.0522], ["Ga", 0.6648, 0.6654, 0.0527], ["Ga", 0.8332, 0.0025, 0.0528], ["Ga", 0.6669, 0.1658, 0.0523], ["Ga", 0.835, 0.4983, 0.0527], ["Ga", 0.0016, 0.8343, 0.0536], ["Ga", 0.9983, 0.3331, 0.0531], ["N", 0.0, 0.5, 0.0657], ["N", 0.1667, 0.8333, 0.0657], ["N", 0.0, 0.0, 0.0657], ["N", 0.1667, 0.3333, 0.0657], ["N", 0.3333, 0.6667, 0.0657], ["N", 0.3333, 0.1667, 0.0657], ["N", 0.5, 0.5, 0.0657], ["N", 0.6667, 0.8333, 0.0657], ["N", 0.5, 0.0, 0.0657], ["N", 0.6667, 0.3333, 0.0657], ["N", 0.8333, 0.6667, 0.0657], ["N", 0.8333, 0.1667, 0.0657], ["Ga", 0.0, 0.5, 0.1054], ["Ga", 0.1667, 0.8333, 0.1054], ["Ga", 0.0, 0.0, 0.1054], ["Ga", 0.1667, 0.3333, 0.1054], ["Ga", 0.3333, 0.6667, 0.1054], ["Ga", 0.3333, 0.1667, 0.1054], ["Ga", 0.5, 0.5, 0.1054], ["Ga", 0.6667, 0.8333, 0.1054], ["Ga", 0.5, 0.0, 0.1054], ["Ga", 0.6667, 0.3333, 0.1054], ["Ga", 0.8333, 0.6667, 0.1054], ["Ga", 0.8333, 0.1667, 0.1054], ["N", 0.1667, 0.6667, 0.1184], ["N", 0.3333, 1.0, 0.1184], ["N", 0.1667, 0.1667, 0.1184], ["N", 0.3333, 0.5, 0.1184], ["N", 0.5, 0.8333, 0.1184], ["N", 0.5, 0.3333, 0.1184], ["N", 0.6667, 0.6667, 0.1184], ["N", 0.8333, 1.0, 0.1184], ["N", 0.6667, 0.1667, 0.1184], ["N", 0.8333, 0.5, 0.1184], ["N", 0.0, 0.8333, 0.1184], ["N", 1.0, 0.3333, 0.1184], ["Ga", 0.1667, 0.6667, 0.1581], ["Ga", 0.3333, 1.0, 0.1581], ["Ga", 0.1667, 0.1667, 0.1581], ["Ga", 0.3333, 0.5, 0.1581], ["Ga", 0.5, 0.8333, 0.1581], ["Ga", 0.5, 0.3333, 0.1581], ["Ga", 0.6667, 0.6667, 0.1581], ["Ga", 0.8333, 1.0, 0.1581], ["Ga", 0.6667, 0.1667, 0.1581], ["Ga", 0.8333, 0.5, 0.1581], ["Ga", 0.0, 0.8333, 0.1581], ["Ga", 1.0, 0.3333, 0.1581], ["N", 0.0, 0.5, 0.171], ["N", 0.1667, 0.8333, 0.171], ["N", 0.0, 0.0, 0.171], ["N", 0.1667, 0.3333, 0.171], ["N", 0.3333, 0.6667, 0.171], ["N", 0.3333, 0.1667, 0.171], ["N", 0.5, 0.5, 0.171], ["N", 0.6667, 0.8333, 0.171], ["N", 0.5, 0.0, 0.171], ["N", 0.6667, 0.3333, 0.171], ["N", 0.8333, 0.6667, 0.171], ["N", 0.8333, 0.1667, 0.171], ["Ga", 0.0, 0.5, 0.2107], ["Ga", 0.1667, 0.8333, 0.2107], ["Ga", 0.0, 0.0, 0.2107], ["Ga", 0.1667, 0.3333, 0.2107], ["Ga", 0.3333, 0.6667, 0.2107], ["Ga", 0.3333, 0.1667, 0.2107], ["Ga", 0.5, 0.5, 0.2107], ["Ga", 0.6667, 0.8333, 0.2107], ["Ga", 0.5, 0.0, 0.2107], ["Ga", 0.6667, 0.3333, 0.2107], ["Ga", 0.8333, 0.6667, 0.2107], ["Ga", 0.8333, 0.1667, 0.2107], ["N", 0.1667, 0.6667, 0.2237], ["N", 0.3333, 1.0, 0.2237], ["N", 0.1667, 0.1667, 0.2237], ["N", 0.3333, 0.5, 0.2237], ["N", 0.5, 0.8333, 0.2237], ["N", 0.5, 0.3333, 0.2237], ["N", 0.6667, 0.6667, 0.2237], ["N", 0.8333, 1.0, 0.2237], ["N", 0.6667, 0.1667, 0.2237], ["N", 0.8333, 0.5, 0.2237], ["N", 0.0, 0.8333, 0.2237], ["N", 1.0, 0.3333, 0.2237], ["H", 0.3333, 1.0, 0.2444], ["H", 0.1667, 0.1667, 0.2444], ["H", 0.3333, 0.5, 0.2444], ["H", 0.5, 0.8333, 0.2444], ["H", 0.6667, 0.6667, 0.2444], ["H", 0.6667, 0.1667, 0.2444], ["H", 0.8333, 0.5, 0.2444], ["H", 0.0, 0.8333, 0.2444], ["H", 1.0, 0.3333, 0.2444], ["O", 0.5393, 0.0089, 0.6064], ["O", 0.9007, 0.2132, 0.674], ["O", 0.4847, 0.9627, 0.8523], ["O", 0.4793, 0.2732, 0.8334], ["O", 0.0358, 0.3299, 0.7649], ["Sr", 0.6063, 0.3351, 0.8763], ["O", 0.1564, 0.7121, 0.8379], ["Si", 0.0077, 0.8764, 0.8002], ["O", 0.2023, 0.2796, 0.6408], ["O", 0.6373, 0.053, 0.6955], ["O", 0.0197, 0.9653, 0.8692], ["O", 0.5825, 0.8527, 0.9188], ["Si", 0.5114, 0.1544, 0.7556], ["Si", 0.835, 0.3687, 0.9507], ["O", 0.3408, 0.1661, 0.69], ["O", 0.1325, 0.8405, 0.962], ["O", 0.8825, 0.8092, 0.7404], ["Si", 0.2863, 0.0223, 0.7082], ["O", 0.8128, 0.3865, 0.918], ["O", 0.9615, 0.511, 0.6066], ["O", 0.7991, 0.5456, 0.7263], ["O", 0.1314, 0.9672, 0.8223], ["Sr", 0.0668, 0.6991, 0.6703], ["O", 0.1629, 0.4553, 0.9735], ["O", 0.2864, 0.9005, 0.6912], ["O", 0.2623, 0.7997, 0.7888], ["O", 0.4944, 0.0742, 0.8981], ["O", 0.857, 0.2378, 0.9614], ["O", 0.5059, 0.4742, 0.7554], ["O", 0.0381, 0.5666, 0.8824], ["Si", 0.8109, 0.6924, 0.7161], ["Si", 0.1864, 0.666, 0.867], ["Si", 0.1272, 0.6987, 0.8057], ["O", 0.4239, 0.6392, 0.7363], ["Si", 0.3806, 0.3361, 0.771], ["O", 0.8368, 0.5479, 0.6492], ["O", 0.1188, 0.9549, 0.6508], ["Si", 0.0761, 0.4905, 0.7664], ["Sr", 0.0795, 0.2361, 0.9373], ["O", 0.6789, 0.0235, 0.6473], ["Sr", 0.4821, 0.1685, 0.94], ["O", 0.8611, 0.8656, 0.8022], ["Si", 0.7552, 0.0518, 0.6776], ["O", 0.2629, 0.1141, 0.961], ["Si", 0.1611, 0.0427, 0.8519], ["O", 0.6502, 0.6584, 0.7153], ["Si", 0.1496, 0.9867, 0.6193], ["O", 0.2857, 0.5977, 0.8636], ["O", 0.9177, 0.0771, 0.9034], ["Sr", 0.488, 0.0626, 0.6594], ["Si", 0.3453, 0.3069, 0.6275], ["O", 0.0771, 0.3094, 0.7133], ["Si", 0.7305, 0.3837, 0.7178], ["O", 0.031, 0.3696, 0.9091], ["Si", 0.0878, 0.2539, 0.7433], ["Sr", 0.8111, 0.7779, 0.6451], ["O", 0.6131, 0.3421, 0.6934], ["Si", 0.9272, 0.4016, 0.8932], ["O", 0.2188, 0.207, 0.8454], ["O", 0.9645, 0.516, 0.9609], ["O", 0.818, 0.3066, 0.8704], ["O", 0.6864, 0.3644, 0.6069], ["Si", 0.4648, 0.3305, 0.6852], ["O", 0.2867, 0.0247, 0.8645], ["O", 0.8593, 0.3597, 0.7107], ["O", 0.6812, 0.867, 0.6067], ["Sr", 0.2044, 0.5865, 0.9305], ["Si", 0.6841, 0.0117, 0.615], ["O", 0.6793, 0.8557, 0.9656], ["Si", 0.4513, 0.4525, 0.9311], ["O", 0.815, 0.6463, 0.6041], ["O", 0.9944, 0.9929, 0.9656], ["O", 0.3015, 0.1476, 0.6118], ["O", 0.3973, 0.0613, 0.7321], ["O", 0.0948, 0.9594, 0.7722], ["Si", 0.1153, 0.9704, 0.952], ["O", 0.9954, 0.7224, 0.7999], ["O", 0.2737, 0.804, 0.8868], ["Sr", 0.4036, 0.0271, 0.8136], ["O", 0.9883, 0.0856, 0.7421], ["Si", 0.9808, 0.353, 0.6938], ["O", 0.8262, 0.1504, 0.6046], ["O", 0.5813, 0.6119, 0.9244], ["O", 0.467, 0.4303, 0.9637], ["O", 0.0175, 0.9917, 0.606], ["Sr", 0.0384, 0.3645, 0.6303], ["Si", 0.0227, 0.9577, 0.7442], ["Sr", 0.3607, 0.8124, 0.7442], ["O", 0.5326, 0.0463, 0.7725], ["O", 0.4859, 0.6929, 0.8236], ["O", 0.0757, 0.9644, 0.9197], ["O", 0.0732, 0.4812, 0.6747], ["Si", 0.438, 0.6225, 0.8525], ["O", 0.5307, 0.9889, 0.9616], ["Si", 0.3876, 0.9651, 0.8762], ["O", 0.1233, 0.5891, 0.7419], ["Sr", 0.632, 0.7219, 0.7891], ["O", 0.428, 0.431, 0.7028], ["O", 0.4261, 0.2178, 0.7725], ["Sr", 0.7094, 0.057, 0.8805], ["Si", 0.3704, 0.3275, 0.8332], ["O", 0.8228, 0.954, 0.6785], ["O", 0.4208, 0.4217, 0.6043], ["O", 0.4004, 0.7188, 0.9609], ["Si", 0.8196, 0.5112, 0.6178], ["O", 0.6874, 0.3385, 0.9642], ["O", 0.2007, 0.4975, 0.5944], ["Si", 0.6308, 0.7432, 0.9054], ["O", 0.0663, 0.5317, 0.7966], ["O", 0.1809, 0.8717, 0.6058], ["Si", 0.9507, 0.955, 0.8993], ["O", 0.1335, 0.9901, 0.7191], ["Sr", 0.0738, 0.11, 0.6785], ["Si", 0.4949, 0.5535, 0.7271], ["O", 0.3044, 0.4386, 0.9243], ["O", 0.8977, 0.7479, 0.6892], ["O", 0.4247, 0.4667, 0.8517], ["O", 0.6491, 0.2866, 0.7433], ["O", 0.2431, 0.2873, 0.7514], ["O", 0.7987, 0.8099, 0.9005], ["O", 0.4601, 0.3383, 0.6523], ["Si", 0.5484, 0.8557, 0.9519], ["O", 0.5577, 0.7122, 0.8756], ["O", 0.3502, 0.3681, 0.8012], ["O", 0.484, 0.3475, 0.9139]]}, "definitions": "The barrier for holes is the channel's valence edge less the insulator's, and that for electrons is the insulator's conduction edge less the channel's. By our own rule, the glass's valence edge passes over one filled level for every 20 anions, which in oxides usually puts it 0.2 to 0.7 eV under the highest, and with nitrogen can put it further. Its conduction edge passes over up to as many empty levels that are spread over fewer than ten atoms.", "run_times": ["r²SCAN and HSE06 on the channel's crystal (4 atoms): 11 s on 16 vCPUs (Intel Xeon).", "melt, quench and vibrations of the glass with PET-MAD, 6 runs (108 atoms): 1,005 to 2,732 s each on 4 vCPUs (AMD EPYC, Intel Xeon).", "r²SCAN relaxation of the glass in the DFT code, 6 runs (108 atoms): 101 to 425 s each on 16 vCPUs (AMD EPYC, Intel Xeon).", "levels of the glass in the DFT code, once with HSE06 and twice with dielectric-dependent PBE0, 6 runs (108 atoms): 180 to 678 s each on 16 vCPUs (AMD EPYC, Intel Xeon).", "melt and quench of the insulator on the channel with PET-MAD, 10 runs (293 atoms): 996 to 2,122 s each on 16 vCPUs (AMD EPYC, Intel Xeon).", "r²SCAN relaxation of the stack in the DFT code, 10 runs (383 atoms): 360 to 861 s each on 16 vCPUs (AMD EPYC, Intel Xeon)."]}